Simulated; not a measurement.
{"formula": "TbZn12", "space_group": "I4/mmm", "property": "relaxed structure and formation energy", "method": {"name": "r²SCAN", "program": "our DFT code", "known_error": "On compounds of trivalent lanthanides with 4f in the core in our tests, it missed measured volumes by 1.5% and five formation enthalpies by 0.1 eV per atom on average. Its competing phases and elements may have used one too. Put on one zero, their energies agreed within 0.13 meV per atom in nine of ten, but about one magnetic run in fifty ended in another state."}, "notes": ["A learned potential took the relaxation's first steps, and DFT finished it. No distortion of lower symmetry was looked for, except any that an order of spins or orbitals brings, so the crystal may be unstable against one.", "The hull is built from a list of measured and predicted phases of these elements, in the same method. Most of those were relaxed by a learned potential and then loosely by DFT, which in a few left the potential's cell as it was.", "The states at the Fermi level are averaged over about 0.1 eV.", "A label such as Zn1 counts that element's sites, in the structure's order.", "The formation energy is relative to hcp Tb (taken without spin, though weak 5d moments would lower it by about 20 meV per atom) and hcp Zn.", "Our list of phases has no other structure of this formula, so none was compared.", "Tb is calculated as trivalent, with its 4f electrons held in the core, so their moment and levels are left out. Its PAW file is pslibrary's, regenerated with an added f projector that was set by agreement with VASP.", "Holding 4f in the core leaves false steps in formation energy from one lanthanide to the next. The energy above the hull mostly cancels these steps. A frozen 4f shell overstates the lanthanides' contraction. In our r²SCAN tests against measured cells, insulators' volumes were typically 2% too large with Pr or Nd and 1 to 2% too small with Dy to Tm, against 0.5% too large with Y, La or Lu."], "structure": {"cell": {"a": 8.756, "c": 5.117}, "sites": [["Tb", "2a", 0, 0, 0], ["Zn", "8f", 0.25, 0.25, 0.25], ["Zn", "8i", 0.3546, 0, 0], ["Zn", "8j", 0.2818, 0.5, 0]], "relaxed_in": "r²SCAN", "before_relaxation": {"source": "a calculated one from the Materials Project", "space_group": "I4/mmm", "cell": {"a": 8.79, "c": 5.087}, "sites": [["Tb", "2a", 0, 0, 0], ["Zn", "8f", 0.25, 0.25, 0.25], ["Zn", "8i", 0.3542, 0, 0], ["Zn", "8j", 0.2827, 0.5, 0]]}}, "values": {"formation_energy_eV_per_atom": -0.22, "energy_above_hull_meV_per_atom": 0, "band_gap_eV": 0.0, "states_at_fermi_level_per_eV_per_atom": 0.18, "unenhanced_sommerfeld_coefficient_mJ_per_K2_per_mol_of_atoms": 0.42, "density_g_per_cm3": 7.99, "volume_Å3_per_atom": 15.09, "magnetic_order_without_4f_moments": "none", "dimensions_of_bonding": 3, "is_polar": false, "nearest_neighbours_Å": {"Zn–Zn": 2.55, "Tb–Zn": 3.11}, "neighbours": {"Tb": "20 Zn (4 at 3.11, 8 at 3.19 and 8 at 3.35 Å)", "Zn1": "10 Zn (4 at 2.55, 2 at 2.56 and 4 at 2.70 Å) and 2 Tb at 3.35 Å [icosahedron]", "Zn2": "13 Zn at 2.55 to 3.13 Å and 1 Tb at 3.11 Å", "Zn3": "10 Zn at 2.55 to 2.82 Å and 2 Tb at 3.19 Å [distorted icosahedron]"}, "lowest_mixture_of_other_formulas": [{"formula": "TbZn11", "space_group": "I4_1/amd", "share_of_atoms": 0.923, "formation_energy_eV_per_atom": -0.239, "structure_is_by_analogy": true}, {"formula": "Zn", "share_of_atoms": 0.077}], "energy_above_that_mixture_meV_per_atom": 0}, "notes_on_the_results": {"notes": ["The relaxed crystal is itself among the listed phases, one from the Materials Project, and the Materials Project or the COD lists a sample in its space group.", "No lower state came from starting with parallel spins."]}, "run_times": {"relaxation_and_ground_state": ["The learned potential PET-OMat, first guess at the structure, which DFT may not use (13 atoms): 6 s on 4 vCPUs (AMD EPYC).", "Our DFT code, r²SCAN single point, 5 runs (13 atoms): from 9 s (45 k-points, spin-polarised) to 19 s (500 k-points) on 4 vCPUs (AMD EPYC), summing to 64 s.", "Our DFT code, r²SCAN relaxation, 2 runs (13 atoms): 10 s (180 k-points, 5 steps) and 13 s (500 k-points, 6 steps) on 16 vCPUs (AMD EPYC).", "Our DFT code, r²SCAN single point with band energies (13 atoms, 256 k-points, bands at 140 k-points): 15 s on 16 vCPUs (AMD EPYC).", "Together these used 15 vCPU-minutes."]}}